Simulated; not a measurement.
{"formula": "K2NaScF6", "space_group": "Fm-3m", "property": "band gap under pressure", "method": {"name": "r²SCAN, from cells of slightly less and more volume with the shape and atoms relaxed, at 0 K", "program": "dft", "known_error": "In our tests of r²SCAN on nine mostly stiff crystals without moments, the gap's dE/d ln V was on average 1.0 eV from the measured one and its dE/dP 7 meV per GPa, though a soft crystal's error per GPa can be many times that."}, "notes": ["The remaining notes are on the crystal's structure and ground state.", "The gap of a halide in r²SCAN is typically 25 to 35% too narrow, by our tests."], "caution": "Some of these results are doubtful; see the notes after them.", "values": {"gap_slope_with_pressure_meV_per_GPa": null, "gap_slope_with_log_volume_eV": null, "least_direct_gap_slope_with_log_volume_eV": null, "hydrostatic_bulk_modulus_GPa": 47.6}, "structure": {"cell": {"a": 8.436}, "sites": [["K", "8c", 0.25, 0.25, 0.25], ["Na", "4a", 0, 0, 0], ["Sc", "4b", 0.5, 0.5, 0.5], ["F", "24e", 0.2622, 0, 0]], "relaxed_in": "r²SCAN", "starting_structure": "a measured one from the Crystallography Open Database"}, "ground_state": {"method": "r²SCAN", "program": "dft", "energy_above_hull_meV_per_atom": 0, "band_gap_eV": 7.92, "magnetic_order": "none"}, "notes_on_the_results": {"notes": ["With 2% less and more volume (steps of 0.02 in ln V), and the shape and atoms relaxed, the pressure changes by +1.01 and −0.90 GPa, which is a bulk modulus of 47.6 GPa.", "The r²SCAN gap changes by +45 meV when squeezed and by −107 meV when stretched. Those make no single slope. The squeezed side alone gives a dE/d ln V of −2.23 eV and the stretched side −5.37, and neither counts as a result.", "The least direct gap changes by +45 meV when squeezed and by −107 meV when stretched. Those make no single slope. The squeezed side alone gives a dE/d ln V of −2.23 eV and the stretched side −5.37, and neither counts as a result."]}, "run_times": {"this_property": ["r²SCAN relaxation in a fixed cell, 3 runs (10 atoms, 7×7×7 k-mesh): from 7 s (1 step) to 13 s (3 steps) on 4 vCPUs (AMD EPYC), summing to 30 s.", "r²SCAN single point with band energies, 3 runs (10 atoms, 4×4×4 k-mesh, bands at 22 k-points): 6 s each on 4 vCPUs (AMD EPYC), summing to 18 s.", "Together these used 3.2 vCPU-minutes."]}}